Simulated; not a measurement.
{"formula": "ScIr3B2", "space_group": "P6/mmm", "property": "vacancy", "of": {"defect": "Sc vacancy", "charge": 0}, "method": {"name": "r²SCAN supercell, relaxed in a fixed cell", "program": "dft", "known_error": "In 25 pure metals the vacancy's energy was 0.3 eV from the measured one on average and up to 1.1 eV off; no alloy or metallic compound was checked, and of magnetic compounds only two oxides, whose O vacancies were 0.3 and 0.9 eV too high."}, "notes": ["It is in an antiferromagnetic supercell of 72 atoms that repeats every 10.3 Å.", "In the compound the chemical potential of Sc is at most its element's, and wherever it is lower, the vacancy costs less by as much.", "The values leave out spin–orbit coupling.", "The remaining notes are on the crystal's structure and ground state.", "r²SCAN can give a metal moments that are too large, or that the real one lacks, and can choose the wrong order."], "caution": "Some of these results are doubtful; see the notes after them.", "structure": {"cell": {"a": 5.54, "c": 2.901}, "sites": [["Sc", "1a", 0, 0, 0], ["Ir", "3g", 0.5, 0, 0.5], ["B", "2c", "1/3", "2/3", 0]], "relaxed_in": "r²SCAN", "starting_structure": "a calculated one from the Materials Project"}, "values": {"formation_energy_with_its_atom_put_in_its_element_eV": 2.88, "the_same_with_no_atom_moved_eV": 3.56, "element_as": "hcp Sc (space group P6_3/mmc, ferromagnetic in r²SCAN, unlike the real metal; the moments lower that metal by about 40 meV per Sc atom)", "change_of_net_moment_muB": 1.7}, "ground_state": {"method": "r²SCAN", "program": "dft", "energy_above_hull_meV_per_atom": 57, "magnetic_order": "antiferromagnetic", "kind_of_order_is_decided_in_this_method": false}, "notes_on_the_results": {"notes": ["Another defect let the crystal relax to a form that is 3 meV per atom lower, so the crystal may be unstable, though in a metal so small a gain may come from the sampling of k-points.", "The energy with no atom moved is rough, since it adds the gain by relaxing as found on the relaxation's coarser k-points.", "Relaxing moves the nearest atoms: 2 Sc by 0.39 Å inwards; 12 Ir by 0.04 Å outwards on average; 6 B by 0.02 Å inwards.", "The final run's finer k-points lowered the vacancy's energy by 0.15 eV, which is included. A learned potential (PET-OMat) gave DFT its first guess. It finds the crystal itself ready to distort, which may be its own error, so it didn't look for other minima, and one may be lower. From the undistorted crystal, DFT reached the same energy.", "The remaining notes are on the crystal's structure and ground state.", "The magnetic order is undecided, since the lowest states are too close to rank with confidence."]}, "run_times": {"this_property": ["The learned potential PET-OMat, relaxations of a supercell with a vacancy (71 atoms, 1 defect position): 33 s on 16 vCPUs (AMD EPYC).", "r²SCAN relaxation in a fixed cell, 3 runs (3×3×3 k-mesh, spin-polarised): from 55 s (71 atoms, 5 steps) to 80 s (71 atoms, 7 steps) on 16 vCPUs (AMD EPYC), summing to 3.4 min.", "r²SCAN single point, 3 runs (spin-polarised): from 31 s (12 atoms, 1,134 k-points) to 2.6 min (71 atoms, 189 k-points) on 16 vCPUs (AMD EPYC), summing to 3.7 min.", "r²SCAN single point (12 atoms, 162 k-points, spin-polarised): 23 s on 4 vCPUs (AMD EPYC).", "Together these used 2.1 vCPU-hours.", "Its runs, timed or not, include those on the perfect crystal, but not any shared ones behind its element's energy."]}}